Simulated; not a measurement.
{"material": "amorphous SiO₂/largely crystalline HfO₂ with an oxide layer of 75% Ra and 25% Dy", "family": "dipole layers between amorphous silica and largely crystalline hafnia", "design": {"dopant": "Ra", "codopant": "Dy", "share": 25}, "added_cations_1e14_per_cm2": {"Dy": 1.81, "Ra": 5.44}, "method": "Learned potentials made this structure. NEP89 quenched the two films, and PET-MAD relaxed them, and then, with every mass set to 25 u, melted the middle of the stack at 5000 K, held it at 3200 K for 4.5 ps, cooled it to 1400 K in 9 ps and then to 100 K, and relaxed it. r²SCAN in our DFT code at 500 eV (PAW, Γ point, dipole correction) then relaxed it for up to 12 steps, towards 0.12 eV/Å. Atoms tagged 0 stayed where the potentials put them, and those tagged 2 moved as one body. The undoped stacks' and crystalline oxides' values were calculated beforehand in our DFT code, with the same PAW files. A threshold shift is the vacuum step of a blank, which is the same stack with a layer of HfO₂, less this stack's. The learned potential is poor for open 4f shells, so it melted Y in place of Dy, and only the DFT relaxation tells the two apart. There Dy is trivalent, with its 4f electrons held in the core, so their levels are left out of the gap.", "check_against_measurements": "This method missed its check: for six elements, differences between mean shifts were 0.32 V off, where 0.25 was allowed and predicting no change gives 0.44. That supports a large change's direction, and not its size. The other quantities are unchecked. Measured with Dy alone, in other stacks: about −0.25 V from a 1 nm cap, of which an unknown share reached the interface (Van Elshocht et al., Journal of Vacuum Science and Technology B 27, 209, 2009). No measured shift was compared for Ra.", "limits": "There is no silicon channel, gate metal or fixed charge, and the layer was put at the interface by hand. The potentials have no explicit long-range electrostatics. PET-MAD's energies favour large dipoles more than r²SCAN's do, so it probably exaggerates differences between layers. The slab's free faces can set its gap. The melt's height is fixed by an assumed volume for each oxide, which the added thickness mostly repeats.", "note": "This is one small glass. Its step scatters from glass to glass by 0.6 to 1.2 V, depending on the layer, so only the mean of many is a prediction. A state's shares are as our DFT code divides it among the atoms, and another division would give other shares.", "caution": "Some of these results are doubtful; see the notes after them.", "zero_of_the_shifts": "The blank only adds HfO₂ to HfO₂, which should shift nothing, yet its vacuum step lies 0.26 ± 0.05 V from that of the stack with no layer, for an unknown cause. So the zero of these shifts is unsure by about that much, and those from the blank were mostly more negative than the measured ones.", "threshold_shift_of_all_cells_V": {"mean": -1.025, "standard_error": 0.08, "cells": 124, "mean_from_the_stack_with_no_layer": -0.768}, "r2SCAN": {"vacuum_step_hafnia_less_silica_eV": -0.566, "slab_gap_eV": 3.977, "highest_filled_state_shares": {"O": 0.96, "Si": 0.0, "Hf": 0.04, "Ra": 0.0, "Dy": 0.0}, "lowest_empty_state_shares": {"O": 0.6, "Si": 0.05, "Hf": 0.08, "Ra": 0.26, "Dy": 0.01}, "threshold_shift_V": -0.954, "largest_force_left_eV_per_angstrom": 0.082, "dopants": {"Dy": {"effective_coordination_number": 5.09, "oxygen_bond_angstrom": 2.221, "share_of_its_oxygens_on_Si": 0.18, "share_of_its_oxygens_on_Hf": 0.82}, "Ra": {"effective_coordination_number": 6.19, "oxygen_bond_angstrom": 2.794, "share_of_its_oxygens_on_Si": 0.3, "share_of_its_oxygens_on_Hf": 0.73}}, "Si_O_Si_bridges": 45, "oxygens_on_one_Si": 6, "O_O_bonds": 0}, "structure_from_the_learned_potentials": {"cell_angstrom": [10.5, 10.5, 30.0], "elements": "O Si O Si O O O Si O O Si Si O O Si Si O Si O Si O O O O O O Si O O Si Si O Si O O O O O O O O O Si O Si Si Si Si O O O O O O O O Si Si O O O O Si Si O O Si O O O O Si O O Hf O Hf O O O O O O O Hf Hf O Hf O O O O O O O O O O O Hf O Hf O O O Hf Hf O Hf O Hf O O O O Hf O O O O O Hf Hf Hf O Hf O Hf O O O O O Hf Hf O Hf Hf Hf O Hf O Hf O Ra O O Ra O Dy Ra Ra O Dy Ra Ra O O O O O", "tags": "10011010111001110001011000111001110010000001100101111000100010110011111012112111111111122212211122222221211122212221212122211111222121122221112211111111111111111", "positions_angstrom": [[5.694, 0.88, 13.928], [8.084, 5.656, 6.713], [2.458, 1.23, 7.91], [2.82, 0.736, 11.462], [3.888, 5.801, 9.966], [4.621, 7.228, 5.618], [2.452, 3.401, 9.932], [8.967, 0.831, 7.298], [4.203, 7.376, 12.297], [6.081, 8.249, 10.709], [3.182, 4.588, 10.857], [7.81, 8.662, 6.915], [7.625, 8.585, 8.548], [8.623, 6.51, 10.916], [2.732, 8.051, 12.01], [6.714, 9.305, 9.677], [8.011, 5.58, 8.342], [2.859, 3.557, 5.88], [8.404, 7.239, 6.386], [8.266, 6.132, 12.475], [5.014, 1.647, 7.356], [2.945, 9.63, 11.769], [8.49, 4.447, 12.615], [6.356, 9.006, 6.283], [0.539, 3.223, 8.078], [4.599, 8.04, 8.082], [5.356, 2.546, 10.966], [8.933, 4.106, 10.11], [6.634, 6.384, 12.57], [5.016, 5.669, 6.032], [3.93, 6.607, 8.508], [7.507, 10.445, 10.565], [1.25, 7.398, 9.329], [2.326, 5.065, 12.143], [9.648, 1.973, 6.349], [4.716, 5.544, 7.61], [1.621, 0.8, 10.31], [10.43, 6.488, 9.066], [6.643, 5.344, 5.948], [5.637, 10.237, 8.872], [2.336, 6.854, 8.266], [2.965, 3.714, 7.492], [6.07, 1.26, 8.503], [6.779, 2.781, 11.763], [5.787, 7.725, 12.219], [10.417, 3.417, 6.559], [4.815, 8.59, 6.552], [8.682, 0.37, 11.585], [9.85, 0.458, 8.592], [9.132, 1.958, 11.595], [8.193, 0.085, 13.114], [4.374, 1.236, 11.103], [1.869, 7.378, 10.831], [3.967, 4.629, 5.286], [7.546, 1.38, 7.856], [0.984, 8.976, 9.158], [6.78, 10.193, 13.988], [3.644, 0.997, 6.768], [3.87, 9.921, 6.337], [9.304, 4.615, 6.329], [4.469, 3.766, 11.516], [1.226, 3.705, 5.577], [9.055, 5.693, 9.578], [8.304, 3.349, 11.393], [8.76, 9.914, 6.51], [3.258, 1.998, 5.521], [0.386, 10.36, 9.719], [6.182, 8.845, 13.31], [5.931, 2.518, 9.487], [1.99, 7.769, 13.425], [2.474, 1.479, 12.835], [2.073, 2.758, 8.444], [4.09, 4.654, 14.17], [3.264, 9.129, 22.893], [6.82, 1.938, 20.499], [7.891, 0.297, 20.086], [1.511, 8.015, 23.178], [2.822, 5.124, 19.644], [3.036, 1.957, 15.758], [5.935, 3.293, 15.442], [2.344, 10.487, 17.399], [3.548, 6.494, 15.835], [6.728, 5.987, 16.772], [3.292, 2.182, 18.89], [0.203, 0.642, 20.605], [3.428, 6.908, 20.423], [5.238, 0.291, 20.253], [10.262, 0.102, 24.281], [8.51, 4.2, 24.707], [5.009, 4.199, 24.714], [0.029, 1.607, 16.068], [8.513, 1.394, 24.656], [1.514, 9.454, 24.705], [4.994, 8.084, 21.056], [4.094, 4.483, 17.395], [0.132, 1.611, 18.918], [10.261, 9.13, 22.892], [8.51, 9.452, 24.707], [5.011, 6.642, 24.657], [3.263, 5.349, 24.283], [10.258, 1.352, 22.696], [3.264, 0.099, 24.284], [1.508, 6.643, 24.65], [8.519, 2.76, 21.055], [1.507, 1.395, 24.653], [1.618, 2.011, 17.216], [2.512, 5.894, 14.089], [1.201, 5.544, 15.494], [6.762, 0.1, 24.283], [3.264, 3.88, 22.892], [8.51, 2.764, 23.181], [3.211, 7.7, 18.567], [6.758, 3.88, 22.894], [3.263, 1.353, 22.701], [5.012, 9.45, 24.71], [2.298, 5.74, 17.398], [6.756, 6.603, 22.701], [8.281, 8.176, 21.106], [6.759, 9.131, 22.891], [1.642, 7.651, 20.979], [10.261, 6.602, 22.697], [8.51, 8.015, 23.181], [6.76, 5.348, 24.285], [4.503, 3.868, 19.294], [0.797, 6.806, 18.304], [6.641, 9.216, 20.562], [4.885, 2.773, 21.056], [1.541, 8.933, 18.369], [1.514, 4.201, 24.707], [3.263, 6.603, 22.699], [5.015, 1.393, 24.659], [6.23, 2.79, 18.789], [8.513, 6.641, 24.651], [5.157, 5.064, 15.864], [6.843, 6.473, 18.69], [10.262, 3.878, 22.892], [5.011, 8.012, 23.182], [1.513, 2.764, 23.18], [10.262, 5.349, 24.28], [8.654, 6.006, 19.141], [3.386, 1.145, 20.627], [5.379, 5.666, 19.747], [5.01, 2.762, 23.184], [6.76, 1.354, 22.699], [1.184, 10.191, 14.525], [10.014, 10.077, 11.106], [1.54, 2.212, 21.106], [0.081, 4.115, 19.884], [7.293, 10.06, 15.5], [4.176, 2.483, 13.996], [4.946, 0.554, 17.112], [8.371, 2.765, 14.844], [1.334, 3.96, 17.581], [10.056, 7.339, 20.305], [8.859, 0.018, 17.569], [9.478, 6.775, 16.093], [0.268, 8.948, 16.751], [6.76, 8.447, 18.716], [9.086, 6.838, 13.597], [2.014, 10.281, 20.195], [10.323, 9.36, 19.508]]}, "structure_after_r2SCAN": {"cell_angstrom": [10.5, 10.5, 30.0], "elements": "O Si O Si O O O Si O O Si Si O O Si Si O Si O Si O O O O O O Si O O Si Si O Si O O O O O O O O O Si O Si Si Si Si O O O O O O O O Si Si O O O O Si Si O O Si O O O O Si O O Hf O Hf O O O O O O O Hf Hf O Hf O O O O O O O O O O O Hf O Hf O O O Hf Hf O Hf O Hf O O O O Hf O O O O O Hf Hf Hf O Hf O Hf O O O O O Hf Hf O Hf Hf Hf O Hf O Hf O Ra O O Ra O Dy Ra Ra O Dy Ra Ra O O O O O", "tags": "10011010111001110001011000111001110010000001100101111000100010110011111012112111111111122212211122222221211122212221212122211111222121122221112211111111111111111", "positions_angstrom": [[5.641, 0.875, 13.584], [8.084, 5.656, 6.713], [2.458, 1.23, 7.91], [2.796, 0.683, 11.44], [3.888, 5.788, 9.945], [4.621, 7.228, 5.618], [2.445, 3.397, 9.912], [8.967, 0.831, 7.298], [4.202, 7.316, 12.22], [6.082, 8.218, 10.66], [3.181, 4.573, 10.842], [7.81, 8.662, 6.915], [7.625, 8.585, 8.548], [8.627, 6.504, 10.906], [2.733, 7.997, 11.994], [6.711, 9.305, 9.674], [8.011, 5.58, 8.342], [2.859, 3.557, 5.88], [8.404, 7.239, 6.386], [8.258, 6.11, 12.461], [5.014, 1.647, 7.356], [2.941, 9.572, 11.709], [8.494, 4.44, 12.615], [6.356, 9.006, 6.283], [0.539, 3.223, 8.078], [4.599, 8.04, 8.082], [5.341, 2.523, 10.98], [8.939, 4.096, 10.102], [6.618, 6.323, 12.494], [5.016, 5.669, 6.032], [3.93, 6.607, 8.508], [7.504, 10.45, 10.54], [1.244, 7.397, 9.33], [2.294, 5.041, 12.093], [9.648, 1.973, 6.349], [4.716, 5.544, 7.61], [1.614, 0.79, 10.27], [10.43, 6.488, 9.066], [6.643, 5.344, 5.948], [5.637, 10.237, 8.872], [2.336, 6.854, 8.266], [2.965, 3.714, 7.492], [6.07, 1.26, 8.503], [6.782, 2.787, 11.74], [5.778, 7.662, 12.159], [10.417, 3.417, 6.559], [4.815, 8.59, 6.552], [8.676, 0.359, 11.575], [9.85, 0.458, 8.592], [9.112, 1.946, 11.602], [8.17, 0.028, 13.081], [4.32, 1.233, 11.053], [1.842, 7.342, 10.825], [3.967, 4.629, 5.286], [7.546, 1.38, 7.856], [0.984, 8.976, 9.158], [6.68, 10.186, 13.854], [3.644, 0.997, 6.768], [3.87, 9.921, 6.337], [9.304, 4.615, 6.329], [4.469, 3.765, 11.48], [1.226, 3.705, 5.577], [9.058, 5.685, 9.583], [8.304, 3.352, 11.397], [8.76, 9.914, 6.51], [3.258, 1.998, 5.521], [0.378, 10.353, 9.722], [6.148, 8.778, 13.256], [5.915, 2.498, 9.493], [2.023, 7.704, 13.412], [2.388, 1.39, 12.802], [2.073, 2.758, 8.444], [3.973, 4.494, 14.14], [3.12, 8.806, 22.812], [6.674, 1.66, 20.431], [7.764, 0.023, 20.02], [1.367, 7.692, 23.098], [2.681, 4.822, 19.654], [2.888, 1.713, 15.711], [5.769, 3.083, 15.455], [2.223, 10.236, 17.358], [3.475, 6.344, 15.805], [6.605, 5.795, 16.729], [3.162, 1.928, 18.822], [0.036, 0.375, 20.494], [3.287, 6.615, 20.358], [5.102, 0.027, 20.187], [10.118, -0.221, 24.201], [8.366, 3.876, 24.627], [4.865, 3.876, 24.634], [-0.117, 1.395, 16.01], [8.369, 1.071, 24.576], [1.37, 9.13, 24.625], [4.861, 7.797, 20.983], [3.96, 4.29, 17.358], [-0.019, 1.34, 18.824], [10.117, 8.806, 22.812], [8.366, 9.128, 24.627], [4.867, 6.319, 24.577], [3.119, 5.026, 24.203], [10.114, 1.029, 22.616], [3.12, -0.224, 24.204], [1.364, 6.32, 24.57], [8.381, 2.464, 20.988], [1.363, 1.072, 24.573], [1.452, 1.762, 17.171], [2.45, 5.799, 14.08], [1.133, 5.373, 15.44], [6.618, -0.223, 24.203], [3.12, 3.556, 22.812], [8.366, 2.441, 23.101], [3.047, 7.381, 18.503], [6.614, 3.557, 22.813], [3.119, 1.03, 22.621], [4.868, 9.127, 24.63], [2.153, 5.501, 17.342], [6.612, 6.28, 22.621], [8.126, 7.868, 21.03], [6.615, 8.808, 22.811], [1.51, 7.375, 20.931], [10.117, 6.279, 22.617], [8.366, 7.692, 23.101], [6.616, 5.025, 24.205], [4.342, 3.609, 19.24], [0.65, 6.523, 18.264], [6.506, 8.952, 20.491], [4.733, 2.494, 20.991], [1.404, 8.679, 18.284], [1.37, 3.878, 24.627], [3.119, 6.28, 22.619], [4.871, 1.07, 24.579], [6.101, 2.553, 18.741], [8.369, 6.318, 24.571], [5.037, 4.872, 15.845], [6.699, 6.228, 18.653], [10.118, 3.554, 22.812], [4.867, 7.689, 23.102], [1.369, 2.441, 23.099], [10.118, 5.026, 24.2], [8.517, 5.763, 19.04], [3.226, 0.873, 20.536], [5.239, 5.397, 19.697], [4.866, 2.439, 23.104], [6.616, 1.031, 22.619], [1.141, 10.029, 14.548], [10.007, 10.066, 11.101], [1.393, 1.916, 21.034], [-0.074, 3.866, 19.862], [7.058, 10.175, 15.407], [4.041, 2.329, 14.025], [4.846, 0.374, 17.133], [8.186, 2.477, 14.739], [1.236, 3.714, 17.536], [9.928, 7.075, 20.222], [8.7, -0.292, 17.466], [9.343, 6.494, 16.109], [0.18, 8.662, 16.684], [6.609, 8.203, 18.647], [9.03, 6.871, 13.577], [1.866, 10.009, 20.108], [10.183, 9.079, 19.437]]}, "notes_on_the_results": {"known_limit": "Where our DFT code holds a lanthanide's 4f shell in the core, it uses pslibrary's PAW files with an added f projector. That projector was set by agreement with VASP, so a repeat in VASP isn't wholly independent. "}, "run_times": ["melt and quench of 2 cells with the learned potential PET-MAD, 64 runs (161 atoms): 2,037 to 5,938 s each on 4 vCPUs (AMD EPYC, Intel Xeon).", "r²SCAN relaxation in our DFT code, 127 runs (161 atoms): 320 to 2,757 s each on 16 vCPUs (AMD EPYC, Intel Xeon).", "HSE06 single point in our DFT code, 4 runs (161 atoms): 553 to 1,303 s each on 16 vCPUs (AMD EPYC, Intel Xeon)."]}